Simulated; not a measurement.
{"formula": "Sc2SeS2", "space_group": "Immm", "property": "point defect", "of": {"defect": "interstitial H"}, "method": {"name": "DD-RSH-CAM supercell at one k-point, with the atoms held where r²SCAN left them after a search in PBEsol, and corrected for its size", "program": "VASP 6.6.1, with our DFT code for the band gap and the permittivities, and pydefect 0.10.1 for the correction", "known_error": "Hydrogen's levels were 0.13 eV from measured ones on average in eight semiconductors."}, "notes": ["Charges from +1 to −1 were calculated, in a supercell of 50 atoms whose images lie 10.9 Å apart. There, at one mean-value k-point, away from Γ, VASP relaxed ten defect structures with PBEsol, and then, with r²SCAN, the best at each charge that the defect held. A relaxation stops, often at its first step in the second functional, once it is predicted to gain under 4 meV more in the first or 8 meV in the second, and that gain is counted. One that runs out of steps may have up to 50 meV left. The size correction (after Kumagai and Oba) uses a static permittivity of 15 to 22 by axis.", "Only its likeliest places were calculated, so a lower one may have been missed. Only the nearest neighbours are listed, so longer bonds may be left out.", "The remaining notes are on the crystal's structure and ground state.", "The gap in r²SCAN is typically 20 to 30% too narrow, by our tests."], "values": {"host_band_gap_eV": 2.45, "stable_charges": [1, -1], "transition_levels": [{"charges": "+1/-1", "above_valence_band_eV": 2.12, "below_conduction_band_eV": 0.33}]}, "structure": {"cell": {"a": 3.765, "b": 5.112, "c": 11.86}, "sites": [["Sc", "4i", 0, 0, 0.1631], ["Se", "2b", 0, 0.5, 0.5], ["S", "4j", 0.5, 0, 0.3098]], "relaxed_in": "r²SCAN", "starting_structure": "a calculated one, made by putting other elements into a structure from the Materials Project or the Crystallography Open Database and relaxing it with the learned potential PET-OMat"}, "ground_state": {"method": "r²SCAN", "program": "our DFT code", "energy_above_hull_meV_per_atom": 13, "magnetic_order": "none"}, "notes_on_the_results": {"notes": ["VASP then ran DD-RSH-CAM on three of the defect's structures and on the perfect cell, with the atoms held. Those are the states that were stable in r²SCAN or might become so, and the hybrid hasn't tested any other charge. The valence-band top is the perfect cell's highest level, moved by r²SCAN's step from its k-point to the true top, and the gap of 2.5 eV is DD-RSH-CAM's by our DFT code. DD-RSH-CAM's share of exact exchange falls from 100% at short range to 13% at long range, which is the inverse of the crystal's electronic permittivity, and is half way between at 0.4 Å.", "As the Fermi level rises through the gap, the defect's charge goes from +1 to −1. (+1/−1) lies 2.12 eV above the valence-band top and 0.33 eV below the conduction-band bottom. It takes more than one electron at once (negative U), and there the charge 0 lies 0.31 eV higher by a hydrogen-like estimate.", "Counting from the valence-band top, the study from r²SCAN's energies, in HSE06's gap of 2.1 eV, has (+1/−1) at 1.80 eV. That puts (+1/−1) 0.32 eV below HSE06's conduction-band bottom.", "At a charge of +1, it has 1 Se at 1.48 Å. At a charge of −1, it has 2 Sc at 1.93 Å."]}, "run_times": {"this_property": ["Our DFT code, r²SCAN DFPT permittivity and Born charges with their ground state (5 atoms, 144 k-points, further k-points of its own for the field's response): 41 s on 4 vCPUs (AMD EPYC).", "Our DFT code, RPA@r²SCAN dielectric matrix at one q-point with its ground state (5 atoms, 9 k-points, 1,025 empty bands, 150 eV screening cutoff): 12 s on 16 vCPUs (AMD EPYC).", "Our DFT code, DD-RSH-CAM single point (5 atoms, 72 k-points): 23 s on 16 vCPUs (AMD EPYC).", "Our DFT code, DD-RSH-CAM's screened stand-in single point with band energies (5 atoms, 72 k-points, bands at 3 k-points): 28 s on 16 vCPUs (AMD EPYC).", "Our DFT code, r²SCAN single point (5 atoms, 72 k-points): 5 s on 4 vCPUs (AMD EPYC).", "Our DFT code, HSE06 single point with band energies (5 atoms, 72 k-points, bands at 3 k-points): 80 s on 16 vCPUs (AMD EPYC).", "Our DFT code, r²SCAN single point with band energies (5 atoms, 243 k-points, bands at 4 k-points): 9 s on 4 vCPUs (AMD EPYC).", "Our DFT code, r²SCAN DFPT Γ-point phonons, permittivity and Born charges with their ground state (5 atoms, 144 k-points, further k-points of its own for the field's response): 17 s on 16 vCPUs (AMD EPYC).", "pydefect, finite-size charge corrections, 12 runs: 2 to 3 s each on 4 vCPUs, summing to 25 s.", "Its runs, timed or not, include those on the perfect crystal, and the semilocal search for the defect's structures."]}}